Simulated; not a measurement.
{"material": "Ni on β-Ga₂O₃(100)", "family": "contacts to zinc oxide and gallium oxide", "design": {"semiconductor": "beta-Ga2O3", "face": "(100)", "contact": "Ni"}, "name": "Ni on β-Ga₂O₃(100)", "semiconductor": "beta-Ga2O3", "semiconductor_face": "(100)", "contact": "Ni", "contact_structure": "fcc", "contact_space_group": "Fm-3m", "spin": "parallel moments", "terminating_element": null, "segregated_element": null, "method": "Periodic cells of alternating semiconductor and contact, each with two interfaces and its own orientation of the contact, which takes the strain. The learned potential PET-MAD chose each cell's endings and arrangement. The DFT code then relaxed all but the semiconductor's middle in r²SCAN (PAW, 480 eV). A barrier joins r²SCAN's Fermi level to the bulk's HSE06 band edges through the electrostatic potential in that middle. It and the interface energy are means of the cell's two interfaces. The interface energy is against the bulk semiconductor and the strained contact, whose strain energy is the learned potential's, at the chemical potentials given, which are in the middle of any range that is left free, and against the pure element for any added atoms. That with no reservoir has each cell at the potentials that favour it least, of those that the two crystals allow. A relaxation has settled once its forces are under 0.12 eV/Å and the next step promises under 0.03 eV, or once they are under 0.35 eV/Å and two steps have gained under 0.03 eV.", "check_against_measurements": {"summary": "This method failed its comparison with measurements on such contacts. Against published electron barriers of 28 contacts on ZnO and β-Ga₂O₃, it was 0.57 eV off (root mean square), and 0.28 eV too low on average. The difference between two contacts was 0.75 eV off, which is worse than the 0.25 eV of predicting none, as it makes barriers vary with the metal far more than measured ones do. Compounds and interface energies are unchecked. That comparison came before the search was made to favour stoichiometric faces, and a rerun of most of its cases was still worse than predicting none. The calculated gaps of ZnO and β-Ga₂O₃ are only 2.50 and 4.19 eV, against a measured 3.35 (as quoted in Allen's thesis, University of Canterbury, 2008) and 4.88 (as quoted by Mock et al., Physical Review B 96, 245205, 2017), so hole barriers are probably too low. So these values are this method's, and aren't known to be a real contact's.", "properties": {}}, "notes": ["every interface is clean and at 0 K; the search lets the outer 3 to 4 Å of each crystal mix, which for a reactive metal can take up most or all of the contact, as that may be only 11 Å thick", "the search is short and can miss the lowest arrangement, and the barriers have no image lowering or band bending", "the k-mesh is shifted to leave out the zone's centre, so states at a band's very edge aren't sampled; a negative barrier means that the Fermi level lies in the band, and its size is rough", "in choosing the cells, any more or less O than a stoichiometric face has was priced at whichever end of the semiconductor's range of chemical potentials favours it least", "the learned potential has no spin; in r²SCAN the moments were set parallel and no other order was tried, though the real crystal may be antiferromagnetic or nonmagnetic"], "caution": "Some of these results are doubtful; see the notes after them.", "electron_barrier_eV": 0.49, "hole_barrier_eV": 3.7, "hse06_band_gap_eV": 4.19, "interface_energy_J_per_m2": 2.16, "interface_energy_with_no_reservoir_J_per_m2": 2.16, "values_are": "means over the cells", "cells_without_a_result": 0, "barrier_standard_error_eV": 0.16, "barrier_standard_error_is": "from the 0.27 eV by which such a contact's cells usually scatter", "chemical_potentials_against_the_elements_eV": {"Ga": -2.61, "O": -1.74, "Ni": 0.0}, "cells": [{"contact_face": "(111)", "contact_strains_percent": [3.6, -2.4], "area_angstrom2": 52.9, "formula": "Ga48Ni70O72", "electron_barrier_eV": 0.46, "hole_barrier_eV": 3.72, "interface_energy_J_per_m2": 2.1, "k_mesh": [4, 4, 1], "largest_force_eV_per_angstrom": 0.118, "relaxation_settled": true, "thickest_mixed_layer_angstrom": 0.0, "contact_atoms": 70, "contact_atoms_over_3.6_angstrom_from_the_semiconductors": 50, "structure_from_the_learned_potential": {"lattice_angstrom": [[3.038, 5.808, 0.0], [-6.077, 5.808, 0.0], [-0.117, 3.225, 38.066]], "species": ["Ni", "Ni", "Ni", "Ni", "Ni", "Ni", "Ni", "Ni", "Ni", "Ni", "Ni", "Ni", "Ni", "Ni", "Ni", "Ni", "Ni", "Ni", "Ni", "Ni", "O", "O", "O", "O", "O", "O", "Ga", "Ga", "Ga", "Ga", "Ga", "Ga", "O", "O", "O", "O", "O", "O", "Ga", "Ga", "Ga", "Ga", "Ga", "Ga", "O", "O", "O", "O", "O", "O", "O", "O", "O", "O", "O", "O", "Ga", "Ga", "Ga", "Ga", "Ga", "Ga", "O", "O", "O", "O", "O", "O", "Ga", "Ga", "Ga", "Ga", "Ga", "Ga", "O", "O", "O", "O", "O", "O", "O", "O", "O", "O", "O", "O", "Ga", "Ga", "Ga", "Ga", "Ga", "Ga", "O", "O", "O", "O", "O", "O", "Ga", "Ga", "Ga", "Ga", "Ga", "Ga", "O", "O", "O", "O", "O", "O", "O", "O", "O", "O", "O", "O", "Ga", "Ga", "Ga", "Ga", "Ga", "Ga", "O", "O", "O", "O", "O", "O", "Ga", "Ga", "Ga", "Ga", "Ga", "Ga", "O", "O", "O", "O", "O", "O", "Ni", "Ni", "Ni", "Ni", "Ni", "Ni", "Ni", "Ni", "Ni", "Ni", "Ni", "Ni", "Ni", "Ni", "Ni", "Ni", "Ni", "Ni", "Ni", "Ni", "Ni", "Ni", "Ni", "Ni", "Ni", "Ni", "Ni", "Ni", "Ni", "Ni", "Ni", "Ni", "Ni", "Ni", "Ni", "Ni", "Ni", "Ni", "Ni", "Ni", "Ni", "Ni", "Ni", "Ni", "Ni", "Ni", "Ni", "Ni", "Ni", "Ni"], "cartesian_positions_angstrom": [[-1.646, 2.195, -15.144], [0.828, 1.637, -15.137], [-2.193, 4.557, -15.117], [-4.662, 5.112, -15.11], [-1.072, 8.59, -15.082], [0.22, 3.997, -15.061], [-2.829, 6.883, -15.044], [1.99, 5.699, -15.031], [-3.448, 9.193, -14.984], [-0.4, 6.288, -14.932], [-0.263, 2.616, -13.268], [-2.741, 3.187, -13.267], [-5.742, 6.114, -13.205], [-3.308, 5.505, -13.2], [-3.974, 7.795, -13.022], [-2.074, 9.648, -13.016], [1.522, 4.385, -12.963], [-0.966, 4.876, -12.962], [-1.504, 7.26, -12.959], [1.008, 6.762, -12.954], [-1.57, 1.546, -11.026], [-4.513, 7.422, -11.024], [-1.46, 4.293, -11.008], [-1.558, 10.037, -10.999], [-1.541, 7.421, -10.953], [1.527, 4.24, -10.934], [-0.0, 2.911, -10.902], [-3.041, 2.932, -10.902], [-3.043, 8.736, -10.796], [-4.552, 5.831, -10.047], [-1.511, 5.836, -9.977], [1.517, 5.827, -9.968], [-3.052, 5.847, -9.003], [0.024, 0.058, -9.002], [-0.005, 2.882, -8.971], [0.001, 5.872, -8.964], [-3.035, 2.921, -8.971], [-3.039, 8.706, -8.899], [-1.52, 2.918, -7.889], [1.499, 2.915, -7.865], [-1.501, 8.732, -7.864], [-3.04, 5.74, -7.034], [-3.034, 11.548, -7.033], [-0.002, 5.741, -7.019], [1.517, 4.535, -7.023], [-1.52, 4.527, -7.02], [-4.552, 4.53, -6.998], [1.523, 7.152, -6.908], [-1.516, 7.147, -6.904], [-4.562, 7.144, -6.898], [-3.034, 5.96, -5.07], [-0.004, 0.15, -5.069], [0.001, 5.959, -5.066], [-3.038, 8.578, -4.931], [0.0, 2.77, -4.931], [0.0, 8.578, -4.931], [-1.519, 7.369, -4.864], [-4.557, 7.369, -4.864], [-1.519, 1.561, -4.864], [-3.038, 4.38, -4.054], [-3.038, 10.188, -4.054], [0.0, 4.38, -4.054], [-1.519, 4.423, -3.02], [-4.557, 4.423, -3.02], [1.519, 4.423, -3.02], [-1.519, 7.234, -2.931], [-4.557, 7.234, -2.931], [1.519, 7.234, -2.931], [0.0, 7.276, -1.897], [-3.038, 7.276, -1.897], [0.0, 1.469, -1.897], [-1.519, 4.288, -1.087], [-1.519, 10.096, -1.087], [1.519, 4.288, -1.087], [0.0, 3.079, -1.02], [-3.038, 3.079, -1.02], [-3.038, 8.886, -1.02], [0.0, 5.69, -0.913], [-3.038, 5.69, -0.913], [-3.038, 11.498, -0.913], [-1.519, 4.504, 0.913], [-4.557, 4.504, 0.913], [1.519, 4.504, 0.913], [-1.519, 7.116, 1.02], [-4.557, 7.116, 1.02], [1.519, 7.116, 1.02], [0.0, 5.907, 1.087], [-3.038, 5.907, 1.087], [0.0, 0.099, 1.087], [-1.519, 2.918, 1.897], [-1.519, 8.726, 1.897], [1.519, 2.918, 1.897], [0.0, 2.961, 2.931], [-3.038, 2.961, 2.931], [-3.038, 8.769, 2.931], [0.0, 5.772, 3.02], [-3.038, 5.772, 3.02], [-3.038, 11.58, 3.02], [1.519, 5.814, 4.054], [-1.519, 5.814, 4.054], [-4.557, 5.814, 4.054], [0.0, 2.826, 4.864], [0.0, 8.634, 4.864], [-3.038, 8.634, 4.864], [-4.557, 7.424, 4.931], [-1.519, 1.616, 4.931], [-1.519, 7.424, 4.931], [1.518, 4.235, 5.066], [-1.515, 4.236, 5.07], [-1.522, 10.043, 5.07], [-3.033, 3.05, 6.898], [-3.042, 8.855, 6.905], [-0.003, 3.042, 6.908], [-3.044, 5.663, 7.0], [0.001, 5.659, 7.025], [-3.036, 11.474, 7.023], [1.52, 4.454, 7.019], [-1.524, 4.455, 7.033], [-4.557, 4.453, 7.034], [-3.056, 7.27, 7.864], [0.019, 7.28, 7.865], [0.002, 1.468, 7.888], [-1.519, 7.296, 8.899], [-1.514, 1.504, 8.969], [-4.561, 7.271, 8.97], [1.521, 4.321, 8.964], [-1.54, 4.327, 9.003], [-1.501, 10.153, 9.004], [0.005, 4.366, 9.969], [-3.044, 10.164, 9.978], [-3.04, 4.361, 10.05], [-1.517, 7.266, 10.796], [1.516, 7.282, 10.899], [-4.557, 7.262, 10.902], [-0.009, 5.953, 10.933], [-3.017, 8.577, 10.952], [-2.999, 5.964, 11.0], [-0.06, 0.092, 11.007], [-0.044, 8.574, 11.02], [0.052, 2.836, 11.024], [0.515, 3.431, 12.952], [-3.05, 8.742, 12.958], [2.49, 5.318, 12.959], [0.001, 5.807, 12.96], [-0.579, 8.207, 13.02], [-2.481, 6.352, 13.015], [-4.284, 4.687, 13.196], [-1.848, 4.079, 13.2], [-1.252, 1.769, 13.265], [-4.852, 7.006, 13.267], [1.921, 3.906, 14.933], [-1.107, 6.808, 14.985], [-0.47, 4.494, 15.03], [-1.727, 9.118, 15.043], [1.302, 6.197, 15.06], [-3.483, 7.411, 15.082], [-2.932, 5.08, 15.107], [-5.4, 5.636, 15.115], [-2.345, 2.747, 15.134], [0.127, 2.189, 15.143], [-0.37, 0.81, 17.066], [0.862, 4.856, 17.017], [-2.806, 10.084, 17.036], [-3.411, 3.718, 17.071], [-4.584, 8.365, 17.052], [-2.155, 7.773, 17.04], [0.246, 7.186, 17.046], [-4.01, 6.043, 17.058], [-1.563, 5.456, 17.03], [-0.966, 3.143, 17.072], [2.212, 5.256, 19.024], [0.403, 3.511, 19.026], [-3.235, 8.738, 19.029], [-0.811, 8.163, 19.041], [-5.076, 7.003, 19.042], [-2.638, 6.416, 19.023], [-0.208, 5.833, 19.016], [-4.478, 4.681, 19.036], [-2.04, 4.1, 19.039], [-1.429, 1.778, 19.049], [1.775, 3.893, 20.993], [-0.074, 2.155, 21.035], [-3.703, 7.376, 21.007], [-1.267, 6.801, 20.999], [-5.558, 5.647, 21.026], [-3.129, 5.054, 21.014], [-0.671, 4.468, 20.993], [-1.869, 9.143, 21.028], [-2.499, 2.755, 21.048], [1.156, 6.233, 21.019]]}, "structure_relaxed_in_r2scan": {"lattice_angstrom": [[3.038, 5.808, 0.0], [-6.077, 5.808, 0.0], [-0.09, 3.115, 38.288]], "species": ["Ni", "Ni", "Ni", "Ni", "Ni", "Ni", "Ni", "Ni", "Ni", "Ni", "Ni", "Ni", "Ni", "Ni", "Ni", "Ni", "Ni", "Ni", "Ni", "Ni", "O", "O", "O", "O", "O", "O", "Ga", "Ga", "Ga", "Ga", "Ga", "Ga", "O", "O", "O", "O", "O", "O", "Ga", "Ga", "Ga", "Ga", "Ga", "Ga", "O", "O", "O", "O", "O", "O", "O", "O", "O", "O", "O", "O", "Ga", "Ga", "Ga", "Ga", "Ga", "Ga", "O", "O", "O", "O", "O", "O", "Ga", "Ga", "Ga", "Ga", "Ga", "Ga", "O", "O", "O", "O", "O", "O", "O", "O", "O", "O", "O", "O", "Ga", "Ga", "Ga", "Ga", "Ga", "Ga", "O", "O", "O", "O", "O", "O", "Ga", "Ga", "Ga", "Ga", "Ga", "Ga", "O", "O", "O", "O", "O", "O", "O", "O", "O", "O", "O", "O", "Ga", "Ga", "Ga", "Ga", "Ga", "Ga", "O", "O", "O", "O", "O", "O", "Ga", "Ga", "Ga", "Ga", "Ga", "Ga", "O", "O", "O", "O", "O", "O", "Ni", "Ni", "Ni", "Ni", "Ni", "Ni", "Ni", "Ni", "Ni", "Ni", "Ni", "Ni", "Ni", "Ni", "Ni", "Ni", "Ni", "Ni", "Ni", "Ni", "Ni", "Ni", "Ni", "Ni", "Ni", "Ni", "Ni", "Ni", "Ni", "Ni", "Ni", "Ni", "Ni", "Ni", "Ni", "Ni", "Ni", "Ni", "Ni", "Ni", "Ni", "Ni", "Ni", "Ni", "Ni", "Ni", "Ni", "Ni", "Ni", "Ni"], "cartesian_positions_angstrom": [[-1.638, 2.256, -15.219], [0.806, 1.687, -15.214], [-2.212, 4.596, -15.194], [-4.672, 5.162, -15.184], [-1.058, 8.637, -15.151], [0.21, 4.034, -15.142], [-2.832, 6.922, -15.121], [1.991, 5.744, -15.124], [-3.455, 9.233, -15.075], [-0.406, 6.335, -15.057], [-0.262, 2.649, -13.321], [-2.721, 3.212, -13.318], [-5.737, 6.138, -13.272], [-3.296, 5.532, -13.273], [-3.963, 7.821, -13.1], [-2.053, 9.666, -13.082], [1.545, 4.399, -13.035], [-0.929, 4.915, -13.072], [-1.497, 7.293, -13.036], [1.012, 6.768, -13.053], [-1.57, 1.562, -10.978], [-4.514, 7.43, -10.979], [-1.47, 4.288, -10.95], [-1.564, 10.032, -10.945], [-1.539, 7.429, -10.947], [1.542, 4.239, -10.931], [-0.006, 2.919, -10.91], [-3.032, 2.938, -10.902], [-3.04, 8.732, -10.769], [-4.558, 5.837, -10.02], [-1.517, 5.85, -9.972], [1.515, 5.825, -9.973], [-3.053, 5.852, -8.964], [0.012, 0.054, -8.966], [-0.002, 2.896, -8.936], [0.0, 5.864, -8.94], [-3.04, 2.92, -8.931], [-3.038, 8.717, -8.853], [-1.52, 2.927, -7.89], [1.497, 2.924, -7.854], [-1.499, 8.739, -7.849], [-3.039, 5.738, -7.032], [-3.038, 11.55, -7.031], [-0.002, 5.74, -7.018], [1.516, 4.531, -6.964], [-1.521, 4.524, -6.971], [-4.555, 4.531, -6.952], [1.521, 7.158, -6.876], [-1.517, 7.151, -6.865], [-4.563, 7.15, -6.864], [-3.032, 5.965, -5.04], [-0.004, 0.157, -5.038], [-0.002, 5.966, -5.034], [-3.038, 8.578, -4.931], [0.0, 2.77, -4.931], [0.0, 8.578, -4.931], [-1.519, 7.369, -4.864], [-4.557, 7.369, -4.864], [-1.519, 1.561, -4.864], [-3.038, 4.38, -4.054], [-3.038, 10.188, -4.054], [0.0, 4.38, -4.054], [-1.519, 4.423, -3.02], [-4.557, 4.423, -3.02], [1.519, 4.423, -3.02], [-1.519, 7.234, -2.931], [-4.557, 7.234, -2.931], [1.519, 7.234, -2.931], [0.0, 7.276, -1.897], [-3.038, 7.276, -1.897], [0.0, 1.469, -1.897], [-1.519, 4.288, -1.087], [-1.519, 10.096, -1.087], [1.519, 4.288, -1.087], [0.0, 3.079, -1.02], [-3.038, 3.079, -1.02], [-3.038, 8.886, -1.02], [0.0, 5.69, -0.913], [-3.038, 5.69, -0.913], [-3.038, 11.498, -0.913], [-1.519, 4.504, 0.913], [-4.557, 4.504, 0.913], [1.519, 4.504, 0.913], [-1.519, 7.116, 1.02], [-4.557, 7.116, 1.02], [1.519, 7.116, 1.02], [0.0, 5.907, 1.087], [-3.038, 5.907, 1.087], [0.0, 0.099, 1.087], [-1.519, 2.918, 1.897], [-1.519, 8.726, 1.897], [1.519, 2.918, 1.897], [0.0, 2.961, 2.931], [-3.038, 2.961, 2.931], [-3.038, 8.769, 2.931], [0.0, 5.772, 3.02], [-3.038, 5.772, 3.02], [-3.038, 11.58, 3.02], [1.519, 5.814, 4.054], [-1.519, 5.814, 4.054], [-4.557, 5.814, 4.054], [0.0, 2.826, 4.864], [0.0, 8.634, 4.864], [-3.038, 8.634, 4.864], [-4.557, 7.424, 4.931], [-1.519, 1.616, 4.931], [-1.519, 7.424, 4.931], [1.518, 4.229, 5.038], [-1.516, 4.229, 5.036], [-1.523, 10.038, 5.038], [-3.028, 3.046, 6.862], [-3.04, 8.854, 6.866], [-0.0, 3.037, 6.873], [-3.04, 5.666, 6.95], [0.003, 5.666, 6.967], [-3.032, 11.481, 6.979], [1.522, 4.458, 7.02], [-1.519, 4.455, 7.028], [-4.554, 4.457, 7.029], [-3.057, 7.265, 7.848], [0.022, 7.274, 7.853], [-0.0, 1.464, 7.893], [-1.519, 7.299, 8.857], [-1.52, 1.499, 8.936], [-4.553, 7.279, 8.929], [1.517, 4.338, 8.939], [-1.532, 4.341, 8.964], [-1.507, 10.15, 8.962], [0.003, 4.376, 9.973], [-3.043, 10.164, 9.97], [-3.039, 4.367, 10.016], [-1.522, 7.27, 10.771], [1.525, 7.279, 10.908], [-4.563, 7.263, 10.9], [-0.026, 5.964, 10.927], [-3.016, 8.582, 10.941], [-2.998, 5.975, 10.945], [-0.047, 0.109, 10.949], [-0.054, 8.58, 10.97], [0.05, 2.827, 10.975], [0.51, 3.448, 13.051], [-3.06, 8.728, 13.03], [2.448, 5.299, 13.067], [-0.025, 5.815, 13.03], [-0.59, 8.205, 13.08], [-2.504, 6.357, 13.08], [-4.298, 4.685, 13.265], [-1.855, 4.08, 13.266], [-1.254, 1.758, 13.313], [-4.875, 7.004, 13.314], [1.925, 3.882, 15.051], [-1.103, 6.794, 15.065], [-0.473, 4.475, 15.118], [-1.726, 9.103, 15.111], [1.309, 6.184, 15.135], [-3.5, 7.389, 15.146], [-2.923, 5.055, 15.18], [-5.384, 5.621, 15.187], [-2.329, 2.723, 15.198], [0.118, 2.154, 15.214], [-0.358, 0.769, 17.151], [0.868, 4.826, 17.117], [-2.79, 10.052, 17.136], [-3.401, 3.678, 17.152], [-4.576, 8.331, 17.148], [-2.156, 7.74, 17.123], [0.25, 7.154, 17.135], [-3.993, 6.006, 17.152], [-1.555, 5.425, 17.129], [-0.957, 3.105, 17.16], [2.228, 5.216, 19.137], [0.41, 3.469, 19.133], [-3.227, 8.698, 19.138], [-0.8, 8.12, 19.141], [-5.063, 6.96, 19.144], [-2.624, 6.376, 19.136], [-0.192, 5.796, 19.128], [-4.46, 4.638, 19.141], [-2.021, 4.059, 19.145], [-1.418, 1.732, 19.15], [1.79, 3.848, 21.125], [-0.054, 2.104, 21.151], [-3.694, 7.33, 21.128], [-1.252, 6.758, 21.13], [-5.531, 5.596, 21.156], [-3.111, 5.004, 21.133], [-0.655, 4.422, 21.117], [-1.858, 9.091, 21.143], [-2.478, 2.702, 21.163], [1.178, 6.182, 21.143]]}}, {"contact_face": "(111)", "contact_strains_percent": [3.6, -2.4], "area_angstrom2": 52.9, "formula": "Ga48Ni70O72", "electron_barrier_eV": 0.44, "hole_barrier_eV": 3.74, "interface_energy_J_per_m2": 2.1, "k_mesh": [4, 4, 1], "largest_force_eV_per_angstrom": 0.07, "relaxation_settled": true, "thickest_mixed_layer_angstrom": 0.0, "contact_atoms": 70, "contact_atoms_over_3.6_angstrom_from_the_semiconductors": 50, "structure_from_the_learned_potential": {"lattice_angstrom": [[3.038, 5.808, 0.0], [-6.077, 5.808, 0.0], [-1.74, -2.067, 38.056]], "species": ["Ni", "Ni", "Ni", "Ni", "Ni", "Ni", "Ni", "Ni", "Ni", "Ni", "Ni", "Ni", "Ni", "Ni", "Ni", "Ni", "Ni", "Ni", "Ni", "Ni", "O", "O", "O", "O", "O", "O", "Ga", "Ga", "Ga", "Ga", "Ga", "Ga", "O", "O", "O", "O", "O", "O", "Ga", "Ga", "Ga", "Ga", "Ga", "Ga", "O", "O", "O", "O", "O", "O", "O", "O", "O", "O", "O", "O", "Ga", "Ga", "Ga", "Ga", "Ga", "Ga", "O", "O", "O", "O", "O", "O", "Ga", "Ga", "Ga", "Ga", "Ga", "Ga", "O", "O", "O", "O", "O", "O", "O", "O", "O", "O", "O", "O", "Ga", "Ga", "Ga", "Ga", "Ga", "Ga", "O", "O", "O", "O", "O", "O", "Ga", "Ga", "Ga", "Ga", "Ga", "Ga", "O", "O", "O", "O", "O", "O", "O", "O", "O", "O", "O", "O", "Ga", "Ga", "Ga", "Ga", "Ga", "Ga", "O", "O", "O", "O", "O", "O", "Ga", "Ga", "Ga", "Ga", "Ga", "Ga", "O", "O", "O", "O", "O", "O", "Ni", "Ni", "Ni", "Ni", "Ni", "Ni", "Ni", "Ni", "Ni", "Ni", "Ni", "Ni", "Ni", "Ni", "Ni", "Ni", "Ni", "Ni", "Ni", "Ni", "Ni", "Ni", "Ni", "Ni", "Ni", "Ni", "Ni", "Ni", "Ni", "Ni", "Ni", "Ni", "Ni", "Ni", "Ni", "Ni", "Ni", "Ni", "Ni", "Ni", "Ni", "Ni", "Ni", "Ni", "Ni", "Ni", "Ni", "Ni", "Ni", "Ni"], "cartesian_positions_angstrom": [[-1.375, 3.639, -15.142], [-3.848, 4.196, -15.132], [-0.826, 1.275, -15.112], [-4.435, 6.531, -15.106], [1.091, 3.053, -15.082], [-0.198, 7.644, -15.059], [-3.229, 10.565, -15.037], [-1.971, 5.942, -15.033], [-2.607, 8.255, -14.96], [0.42, 5.354, -14.92], [-0.282, 2.653, -13.269], [-2.758, 3.223, -13.264], [-3.355, 5.53, -13.204], [-5.79, 6.139, -13.196], [-3.992, 7.804, -13.012], [-2.087, 9.661, -13.012], [-1.506, 7.258, -12.973], [0.984, 6.771, -12.96], [1.52, 4.386, -12.952], [-0.992, 4.883, -12.95], [-1.578, 1.55, -11.029], [-4.516, 7.425, -11.017], [-1.466, 4.297, -11.002], [-1.561, 10.039, -10.997], [-1.53, 7.413, -10.976], [1.539, 4.234, -10.934], [-0.001, 2.913, -10.904], [-3.04, 2.937, -10.902], [-3.036, 8.728, -10.796], [-4.556, 5.832, -10.044], [1.516, 5.826, -9.975], [-1.512, 5.841, -9.976], [0.019, 0.059, -9.002], [-3.053, 5.851, -9.003], [-0.006, 2.883, -8.973], [0.002, 5.871, -8.966], [-3.037, 2.92, -8.971], [-3.035, 8.702, -8.9], [-1.52, 2.918, -7.89], [1.501, 2.915, -7.868], [-1.5, 8.733, -7.86], [-3.036, 11.549, -7.033], [-3.04, 5.743, -7.034], [-0.001, 5.74, -7.02], [-1.521, 4.528, -7.023], [1.518, 4.533, -7.023], [-4.552, 4.533, -7.0], [1.522, 7.152, -6.908], [-1.514, 7.147, -6.902], [-4.563, 7.146, -6.899], [-3.034, 5.96, -5.069], [-0.004, 0.15, -5.069], [0.002, 5.959, -5.066], [-3.038, 8.578, -4.931], [0.0, 2.77, -4.931], [0.0, 8.578, -4.931], [-1.519, 7.369, -4.864], [-4.557, 7.369, -4.864], [-1.519, 1.561, -4.864], [-3.038, 4.38, -4.054], [-3.038, 10.188, -4.054], [0.0, 4.38, -4.054], [-1.519, 4.423, -3.02], [-4.557, 4.423, -3.02], [1.519, 4.423, -3.02], [-1.519, 7.234, -2.931], [-4.557, 7.234, -2.931], [1.519, 7.234, -2.931], [0.0, 7.276, -1.897], [-3.038, 7.276, -1.897], [0.0, 1.469, -1.897], [-1.519, 4.288, -1.087], [-1.519, 10.096, -1.087], [1.519, 4.288, -1.087], [0.0, 3.079, -1.02], [-3.038, 3.079, -1.02], [-3.038, 8.886, -1.02], [0.0, 5.69, -0.913], [-3.038, 5.69, -0.913], [-3.038, 11.498, -0.913], [-1.519, 4.504, 0.913], [-4.557, 4.504, 0.913], [1.519, 4.504, 0.913], [-1.519, 7.116, 1.02], [-4.557, 7.116, 1.02], [1.519, 7.116, 1.02], [0.0, 5.907, 1.087], [-3.038, 5.907, 1.087], [0.0, 0.099, 1.087], [-1.519, 2.918, 1.897], [-1.519, 8.726, 1.897], [1.519, 2.918, 1.897], [0.0, 2.961, 2.931], [-3.038, 2.961, 2.931], [-3.038, 8.769, 2.931], [0.0, 5.772, 3.02], [-3.038, 5.772, 3.02], [-3.038, 11.58, 3.02], [1.519, 5.814, 4.054], [-1.519, 5.814, 4.054], [-4.557, 5.814, 4.054], [0.0, 2.826, 4.864], [0.0, 8.634, 4.864], [-3.038, 8.634, 4.864], [-4.557, 7.424, 4.931], [-1.519, 1.616, 4.931], [-1.519, 7.424, 4.931], [1.524, 4.236, 5.07], [-1.522, 4.235, 5.071], [-1.52, 10.044, 5.068], [0.005, 3.05, 6.899], [-3.042, 3.048, 6.903], [-3.041, 8.85, 6.908], [-0.005, 5.661, 7.001], [-3.037, 11.469, 7.025], [-3.037, 5.666, 7.026], [-4.558, 4.455, 7.02], [-1.519, 4.454, 7.034], [1.515, 4.454, 7.034], [-0.02, 7.27, 7.86], [0.019, 1.473, 7.868], [-3.037, 7.277, 7.891], [-1.523, 1.492, 8.899], [-1.519, 10.129, 8.966], [-1.521, 7.273, 8.971], [-4.552, 7.31, 8.972], [-1.5, 4.342, 9.005], [1.502, 4.326, 9.003], [-3.042, 4.351, 9.976], [-3.033, 10.174, 9.976], [0.002, 4.362, 10.048], [1.516, 7.274, 10.795], [-1.521, 7.257, 10.901], [-4.56, 7.28, 10.902], [-0.02, 0.15, 10.933], [0.011, 8.586, 10.974], [0.042, 5.963, 10.998], [-3.093, 5.896, 11.001], [-0.041, 2.765, 11.014], [-2.98, 8.641, 11.027], [-3.56, 5.31, 12.946], [-3.034, 11.614, 12.949], [-2.499, 9.23, 12.957], [-0.009, 8.743, 12.97], [-0.561, 2.389, 13.009], [0.57, 6.338, 13.01], [1.238, 4.054, 13.192], [-1.199, 4.662, 13.2], [-1.796, 6.969, 13.264], [-4.272, 7.54, 13.266], [-4.977, 4.841, 14.92], [-1.952, 1.939, 14.96], [-2.585, 4.252, 15.032], [1.709, 5.436, 15.036], [-1.321, 8.358, 15.059], [0.43, 1.332, 15.08], [-0.122, 3.662, 15.104], [-3.732, 8.917, 15.111], [-0.709, 5.996, 15.13], [-3.181, 6.554, 15.14], [-2.688, 7.937, 17.057], [-3.292, 10.278, 17.032], [0.35, 5.027, 17.066], [-4.546, 6.184, 17.05], [-0.9, 0.971, 17.032], [-0.262, 7.369, 17.035], [0.954, 2.701, 17.053], [-1.491, 3.284, 17.026], [-3.919, 3.888, 17.019], [-2.093, 5.6, 17.07], [-2.234, 9.3, 19.017], [-5.888, 5.809, 19.032], [0.797, 6.392, 19.025], [-4.057, 7.543, 19.03], [-0.41, 2.319, 19.023], [-2.84, 2.907, 19.018], [1.408, 4.064, 19.028], [-1.026, 4.635, 19.038], [-3.458, 5.22, 19.038], [-1.63, 6.968, 19.028], [-4.806, 4.843, 21.028], [0.678, 1.349, 21.022], [-1.751, 1.944, 21.004], [-3.61, 8.908, 20.99], [0.032, 3.657, 21.023], [-2.379, 4.24, 21.037], [1.862, 5.426, 21.002], [-0.572, 5.998, 20.999], [-2.998, 6.566, 21.02], [-1.167, 8.336, 20.985]]}, "structure_relaxed_in_r2scan": {"lattice_angstrom": [[3.038, 5.808, 0.0], [-6.077, 5.808, 0.0], [-1.742, -1.953, 38.29]], "species": ["Ni", "Ni", "Ni", "Ni", "Ni", "Ni", "Ni", "Ni", "Ni", "Ni", "Ni", "Ni", "Ni", "Ni", "Ni", "Ni", "Ni", "Ni", "Ni", "Ni", "O", "O", "O", "O", "O", "O", "Ga", "Ga", "Ga", "Ga", "Ga", "Ga", "O", "O", "O", "O", "O", "O", "Ga", "Ga", "Ga", "Ga", "Ga", "Ga", "O", "O", "O", "O", "O", "O", "O", "O", "O", "O", "O", "O", "Ga", "Ga", "Ga", "Ga", "Ga", "Ga", "O", "O", "O", "O", "O", "O", "Ga", "Ga", "Ga", "Ga", "Ga", "Ga", "O", "O", "O", "O", "O", "O", "O", "O", "O", "O", "O", "O", "Ga", "Ga", "Ga", "Ga", "Ga", "Ga", "O", "O", "O", "O", "O", "O", "Ga", "Ga", "Ga", "Ga", "Ga", "Ga", "O", "O", "O", "O", "O", "O", "O", "O", "O", "O", "O", "O", "Ga", "Ga", "Ga", "Ga", "Ga", "Ga", "O", "O", "O", "O", "O", "O", "Ga", "Ga", "Ga", "Ga", "Ga", "Ga", "O", "O", "O", "O", "O", "O", "Ni", "Ni", "Ni", "Ni", "Ni", "Ni", "Ni", "Ni", "Ni", "Ni", "Ni", "Ni", "Ni", "Ni", "Ni", "Ni", "Ni", "Ni", "Ni", "Ni", "Ni", "Ni", "Ni", "Ni", "Ni", "Ni", "Ni", "Ni", "Ni", "Ni", "Ni", "Ni", "Ni", "Ni", "Ni", "Ni", "Ni", "Ni", "Ni", "Ni", "Ni", "Ni", "Ni", "Ni", "Ni", "Ni", "Ni", "Ni", "Ni", "Ni"], "cartesian_positions_angstrom": [[-1.394, 3.592, -15.221], [-3.838, 4.158, -15.215], [-0.823, 1.25, -15.187], [-4.436, 6.49, -15.178], [1.058, 3.017, -15.152], [-0.207, 7.619, -15.141], [-3.24, 10.536, -15.12], [-1.986, 5.91, -15.123], [-2.618, 8.227, -15.077], [0.41, 5.319, -15.048], [-0.313, 2.641, -13.317], [-2.773, 3.202, -13.322], [-3.378, 5.516, -13.27], [-5.814, 6.124, -13.269], [-4.02, 7.798, -13.08], [-2.112, 9.643, -13.101], [-1.543, 7.257, -13.037], [0.937, 6.743, -13.061], [1.497, 4.365, -13.027], [-1.011, 4.888, -13.044], [-1.568, 1.561, -10.979], [-4.512, 7.437, -10.961], [-1.463, 4.29, -10.952], [-1.567, 10.04, -10.95], [-1.544, 7.428, -10.947], [1.543, 4.232, -10.923], [-0.004, 2.917, -10.902], [-3.032, 2.941, -10.913], [-3.036, 8.736, -10.766], [-4.556, 5.836, -10.013], [1.516, 5.824, -9.971], [-1.513, 5.85, -9.97], [0.012, 0.053, -8.963], [-3.049, 5.855, -8.962], [0.001, 2.888, -8.931], [0.003, 5.868, -8.939], [-3.04, 2.916, -8.937], [-3.036, 8.708, -8.854], [-1.52, 2.921, -7.89], [1.5, 2.921, -7.85], [-1.496, 8.736, -7.851], [-3.036, 11.545, -7.03], [-3.037, 5.735, -7.03], [-0.001, 5.736, -7.019], [-1.521, 4.52, -6.975], [1.517, 4.529, -6.963], [-4.551, 4.528, -6.953], [1.522, 7.152, -6.875], [-1.514, 7.146, -6.869], [-4.561, 7.144, -6.864], [-3.035, 5.966, -5.039], [-0.004, 0.158, -5.038], [-0.001, 5.967, -5.035], [-3.038, 8.578, -4.931], [0.0, 2.77, -4.931], [0.0, 8.578, -4.931], [-1.519, 7.369, -4.864], [-4.557, 7.369, -4.864], [-1.519, 1.561, -4.864], [-3.038, 4.38, -4.054], [-3.038, 10.188, -4.054], [0.0, 4.38, -4.054], [-1.519, 4.423, -3.02], [-4.557, 4.423, -3.02], [1.519, 4.423, -3.02], [-1.519, 7.234, -2.931], [-4.557, 7.234, -2.931], [1.519, 7.234, -2.931], [0.0, 7.276, -1.897], [-3.038, 7.276, -1.897], [0.0, 1.469, -1.897], [-1.519, 4.288, -1.087], [-1.519, 10.096, -1.087], [1.519, 4.288, -1.087], [0.0, 3.079, -1.02], [-3.038, 3.079, -1.02], [-3.038, 8.886, -1.02], [0.0, 5.69, -0.913], [-3.038, 5.69, -0.913], [-3.038, 11.498, -0.913], [-1.519, 4.504, 0.913], [-4.557, 4.504, 0.913], [1.519, 4.504, 0.913], [-1.519, 7.116, 1.02], [-4.557, 7.116, 1.02], [1.519, 7.116, 1.02], [0.0, 5.907, 1.087], [-3.038, 5.907, 1.087], [0.0, 0.099, 1.087], [-1.519, 2.918, 1.897], [-1.519, 8.726, 1.897], [1.519, 2.918, 1.897], [0.0, 2.961, 2.931], [-3.038, 2.961, 2.931], [-3.038, 8.769, 2.931], [0.0, 5.772, 3.02], [-3.038, 5.772, 3.02], [-3.038, 11.58, 3.02], [1.519, 5.814, 4.054], [-1.519, 5.814, 4.054], [-4.557, 5.814, 4.054], [0.0, 2.826, 4.864], [0.0, 8.634, 4.864], [-3.038, 8.634, 4.864], [-4.557, 7.424, 4.931], [-1.519, 1.616, 4.931], [-1.519, 7.424, 4.931], [1.522, 4.228, 5.037], [-1.521, 4.227, 5.036], [-1.52, 10.037, 5.038], [0.005, 3.049, 6.865], [-3.042, 3.045, 6.869], [-3.041, 8.849, 6.876], [-0.004, 5.664, 6.954], [-3.034, 11.47, 6.963], [-3.038, 5.675, 6.976], [-4.554, 4.456, 7.02], [-1.521, 4.459, 7.028], [1.518, 4.456, 7.028], [-0.021, 7.264, 7.851], [0.019, 1.464, 7.849], [-3.037, 7.273, 7.893], [-1.519, 1.48, 8.856], [-1.521, 10.131, 8.938], [-1.514, 7.275, 8.936], [-4.562, 7.306, 8.93], [-1.506, 4.339, 8.963], [1.507, 4.332, 8.962], [-3.043, 4.343, 9.969], [-3.034, 10.172, 9.971], [0.0, 4.356, 10.013], [1.518, 7.266, 10.769], [-1.524, 7.254, 10.914], [-4.553, 7.273, 10.903], [-0.026, 0.149, 10.921], [0.026, 8.575, 10.946], [0.05, 5.959, 10.949], [-3.092, 5.902, 10.955], [-0.044, 2.757, 10.963], [-2.99, 8.63, 10.984], [-3.544, 5.3, 13.038], [-3.017, 11.63, 13.025], [-2.456, 9.252, 13.057], [0.024, 8.738, 13.036], [-0.538, 2.39, 13.077], [0.592, 6.352, 13.097], [1.258, 4.062, 13.262], [-1.18, 4.672, 13.267], [-1.784, 6.986, 13.32], [-4.246, 7.544, 13.316], [-4.966, 4.865, 15.044], [-1.938, 1.956, 15.074], [-2.571, 4.274, 15.119], [1.721, 5.454, 15.116], [-1.311, 8.373, 15.139], [0.46, 1.358, 15.15], [-0.12, 3.693, 15.17], [-3.731, 8.934, 15.179], [-0.72, 6.025, 15.213], [-3.163, 6.591, 15.217], [-2.688, 7.982, 17.146], [-3.292, 10.313, 17.132], [0.358, 5.071, 17.158], [-4.541, 6.224, 17.156], [-0.885, 1.008, 17.131], [-0.256, 7.407, 17.136], [0.949, 2.745, 17.151], [-1.478, 3.326, 17.132], [-3.908, 3.924, 17.124], [-2.089, 5.642, 17.169], [-2.237, 9.346, 19.134], [-5.888, 5.858, 19.143], [0.791, 6.442, 19.14], [-4.052, 7.595, 19.146], [-0.411, 2.371, 19.143], [-2.843, 2.955, 19.136], [1.408, 4.114, 19.143], [-1.025, 4.691, 19.152], [-3.456, 5.274, 19.15], [-1.631, 7.018, 19.143], [-4.82, 4.904, 21.154], [0.662, 1.413, 21.156], [-1.758, 2.005, 21.13], [-3.619, 8.965, 21.129], [0.03, 3.724, 21.154], [-2.391, 4.306, 21.164], [1.867, 5.484, 21.134], [-0.574, 6.055, 21.14], [-3.005, 6.63, 21.151], [-1.172, 8.395, 21.118]]}}, {"contact_face": "(111)", "contact_strains_percent": [3.1, -6.6], "area_angstrom2": 35.3, "formula": "Ga32Ni49O48", "electron_barrier_eV": 0.57, "hole_barrier_eV": 3.62, "interface_energy_J_per_m2": 2.27, "k_mesh": [6, 6, 1], "largest_force_eV_per_angstrom": 0.109, "relaxation_settled": true, "thickest_mixed_layer_angstrom": 0.0, "contact_atoms": 49, "contact_atoms_over_3.6_angstrom_from_the_semiconductors": 35, "structure_from_the_learned_potential": {"lattice_angstrom": [[-6.077, 0.0, 0.0], [-3.038, -5.808, 0.0], [-3.681, -1.807, 38.329]], "species": ["Ni", "Ni", "Ni", "Ni", "Ni", "Ni", "Ni", "Ni", "Ni", "Ni", "Ni", "Ni", "Ni", "Ni", "O", "O", "O", "O", "Ga", "Ga", "Ga", "Ga", "O", "O", "O", "O", "Ga", "Ga", "Ga", "Ga", "O", "O", "O", "O", "O", "O", "O", "O", "Ga", "Ga", "Ga", "Ga", "O", "O", "O", "O", "Ga", "Ga", "Ga", "Ga", "O", "O", "O", "O", "O", "O", "O", "O", "Ga", "Ga", "Ga", "Ga", "O", "O", "O", "O", "Ga", "Ga", "Ga", "Ga", "O", "O", "O", "O", "O", "O", "O", "O", "Ga", "Ga", "Ga", "Ga", "O", "O", "O", "O", "Ga", "Ga", "Ga", "Ga", "O", "O", "O", "O", "Ni", "Ni", "Ni", "Ni", "Ni", "Ni", "Ni", "Ni", "Ni", "Ni", "Ni", "Ni", "Ni", "Ni", "Ni", "Ni", "Ni", "Ni", "Ni", "Ni", "Ni", "Ni", "Ni", "Ni", "Ni", "Ni", "Ni", "Ni", "Ni", "Ni", "Ni", "Ni", "Ni", "Ni", "Ni"], "cartesian_positions_angstrom": [[-2.758, -4.199, -15.232], [-2.334, -1.675, -15.221], [-4.942, -5.01, -15.194], [-6.238, -0.906, -15.141], [-4.516, -2.53, -15.124], [-7.143, -5.834, -15.033], [-6.683, -3.35, -15.026], [-3.009, -2.878, -13.315], [-3.435, -5.373, -13.274], [-2.593, -0.363, -13.238], [-5.161, -3.755, -13.054], [-6.97, -1.984, -13.029], [-4.732, -1.246, -12.962], [-7.394, -4.514, -12.936], [-4.594, -4.174, -11.006], [-7.576, -4.231, -10.954], [-1.475, -1.582, -10.999], [-4.585, -1.541, -10.966], [-3.039, -2.884, -10.918], [-6.079, -2.89, -10.795], [-4.552, -5.78, -10.055], [-7.593, -5.794, -9.952], [-6.045, -5.769, -8.996], [-3.062, -5.751, -8.993], [-3.038, -2.9, -8.972], [-6.078, -2.906, -8.9], [-4.54, -2.892, -7.867], [-1.538, -2.882, -7.864], [-3.032, -0.061, -7.031], [-6.082, -0.071, -7.029], [-4.551, -1.268, -7.028], [-1.524, -1.28, -6.988], [-7.601, -4.471, -6.91], [-4.551, -4.468, -6.896], [-3.035, -5.658, -5.067], [-6.079, -5.654, -5.067], [-3.038, -3.038, -4.931], [-6.076, -3.038, -4.931], [-7.596, -4.247, -4.864], [-4.557, -4.247, -4.864], [-6.076, -1.428, -4.054], [-3.038, -1.428, -4.054], [-4.557, -1.385, -3.02], [-1.519, -1.385, -3.02], [-7.596, -4.382, -2.931], [-4.557, -4.382, -2.931], [-6.076, -4.339, -1.897], [-3.038, -4.339, -1.897], [-4.557, -1.52, -1.087], [-1.519, -1.52, -1.087], [-3.038, -2.729, -1.02], [-6.076, -2.729, -1.02], [-3.038, -0.118, -0.913], [-6.076, -0.118, -0.913], [-4.557, -1.303, 0.913], [-1.519, -1.303, 0.913], [-7.596, -4.5, 1.02], [-4.557, -4.5, 1.02], [-6.076, -5.709, 1.087], [-3.038, -5.709, 1.087], [-4.557, -2.89, 1.897], [-1.519, -2.89, 1.897], [-3.038, -2.847, 2.931], [-6.076, -2.847, 2.931], [-3.038, -0.036, 3.02], [-6.076, -0.036, 3.02], [-4.557, -5.802, 4.054], [-7.596, -5.802, 4.054], [-3.038, -2.982, 4.864], [-6.076, -2.982, 4.864], [-7.596, -4.192, 4.931], [-4.557, -4.192, 4.931], [-1.522, -1.571, 5.068], [-4.554, -1.575, 5.068], [-6.084, -2.763, 6.897], [-3.032, -2.76, 6.909], [-6.071, -0.145, 6.993], [-3.046, -0.155, 7.034], [-1.516, -1.351, 7.03], [-4.564, -1.362, 7.032], [-3.019, -4.349, 7.862], [-6.095, -4.338, 7.869], [-4.555, -4.323, 8.899], [-7.597, -4.327, 8.973], [-1.495, -1.485, 8.995], [-4.583, -1.467, 8.999], [-3.038, -1.444, 9.961], [-6.079, -1.45, 10.053], [-4.558, -4.345, 10.792], [-7.597, -4.349, 10.918], [-3.081, -5.646, 10.99], [-3.062, -3.002, 10.976], [-6.05, -5.691, 10.963], [-6.039, -3.058, 11.002], [-3.235, -2.692, 12.935], [-2.857, -0.157, 12.958], [-3.656, -5.232, 13.017], [-5.469, -3.454, 13.037], [-4.994, -1.038, 13.233], [-1.115, -1.838, 13.263], [-7.619, -4.332, 13.312], [-3.932, -3.853, 14.987], [-3.477, -1.371, 15.03], [-6.101, -4.675, 15.116], [-1.342, -0.494, 15.132], [-5.678, -2.2, 15.185], [-8.286, -5.532, 15.218], [-1.786, -3.006, 15.23], [-3.79, -0.035, 17.131], [-5.975, -0.869, 17.187], [-2.068, -1.669, 17.165], [-6.405, -3.349, 17.172], [-4.216, -2.529, 17.093], [-2.503, -4.187, 17.167], [-4.661, -4.995, 17.117], [-4.537, -1.194, 19.136], [-6.723, -2.012, 19.186], [-2.81, -2.854, 19.161], [-7.15, -4.506, 19.162], [-4.974, -3.675, 19.139], [-3.248, -5.339, 19.178], [-2.374, -0.35, 19.16], [-5.284, -2.339, 21.134], [-7.47, -3.168, 21.193], [-3.559, -4.016, 21.196], [-7.894, -5.665, 21.151], [-5.719, -4.826, 21.155], [-0.966, -0.679, 21.222], [-3.115, -1.533, 21.159]]}, "structure_relaxed_in_r2scan": {"lattice_angstrom": [[-6.077, 0.0, 0.0], [-3.038, -5.808, 0.0], [-3.914, -1.789, 38.498]], "species": ["Ni", "Ni", "Ni", "Ni", "Ni", "Ni", "Ni", "Ni", "Ni", "Ni", "Ni", "Ni", "Ni", "Ni", "O", "O", "O", "O", "Ga", "Ga", "Ga", "Ga", "O", "O", "O", "O", "Ga", "Ga", "Ga", "Ga", "O", "O", "O", "O", "O", "O", "O", "O", "Ga", "Ga", "Ga", "Ga", "O", "O", "O", "O", "Ga", "Ga", "Ga", "Ga", "O", "O", "O", "O", "O", "O", "O", "O", "Ga", "Ga", "Ga", "Ga", "O", "O", "O", "O", "Ga", "Ga", "Ga", "Ga", "O", "O", "O", "O", "O", "O", "O", "O", "Ga", "Ga", "Ga", "Ga", "O", "O", "O", "O", "Ga", "Ga", "Ga", "Ga", "O", "O", "O", "O", "Ni", "Ni", "Ni", "Ni", "Ni", "Ni", "Ni", "Ni", "Ni", "Ni", "Ni", "Ni", "Ni", "Ni", "Ni", "Ni", "Ni", "Ni", "Ni", "Ni", "Ni", "Ni", "Ni", "Ni", "Ni", "Ni", "Ni", "Ni", "Ni", "Ni", "Ni", "Ni", "Ni", "Ni", "Ni"], "cartesian_positions_angstrom": [[-2.711, -4.207, -15.288], [-2.285, -1.7, -15.286], [-4.897, -5.016, -15.255], [-6.188, -0.892, -15.199], [-4.475, -2.534, -15.206], [-7.08, -5.85, -15.14], [-6.638, -3.36, -15.096], [-3.045, -2.877, -13.367], [-3.475, -5.367, -13.321], [-2.624, -0.376, -13.308], [-5.204, -3.746, -13.12], [-6.991, -1.988, -13.102], [-4.769, -1.23, -13.014], [-7.425, -4.511, -13.0], [-4.598, -4.17, -10.948], [-7.572, -4.216, -10.94], [-1.495, -1.588, -10.923], [-4.593, -1.544, -10.933], [-3.046, -2.882, -10.919], [-6.084, -2.88, -10.78], [-4.563, -5.776, -10.016], [-7.601, -5.783, -9.959], [-6.067, -5.766, -8.956], [-3.058, -5.749, -8.955], [-3.044, -2.903, -8.925], [-6.082, -2.904, -8.862], [-4.545, -2.886, -7.856], [-1.542, -2.878, -7.856], [-3.039, -0.066, -7.028], [-6.084, -0.075, -7.027], [-4.557, -1.278, -6.965], [-1.528, -1.282, -6.946], [-7.604, -4.467, -6.867], [-4.556, -4.467, -6.86], [-3.039, -5.65, -5.033], [-6.08, -5.647, -5.033], [-3.038, -3.038, -4.931], [-6.076, -3.038, -4.931], [-7.596, -4.247, -4.864], [-4.557, -4.247, -4.864], [-6.076, -1.428, -4.054], [-3.038, -1.428, -4.054], [-4.557, -1.385, -3.02], [-1.519, -1.385, -3.02], [-7.596, -4.382, -2.931], [-4.557, -4.382, -2.931], [-6.076, -4.339, -1.897], [-3.038, -4.339, -1.897], [-4.557, -1.52, -1.087], [-1.519, -1.52, -1.087], [-3.038, -2.729, -1.02], [-6.076, -2.729, -1.02], [-3.038, -0.118, -0.913], [-6.076, -0.118, -0.913], [-4.557, -1.303, 0.913], [-1.519, -1.303, 0.913], [-7.596, -4.5, 1.02], [-4.557, -4.5, 1.02], [-6.076, -5.709, 1.087], [-3.038, -5.709, 1.087], [-4.557, -2.89, 1.897], [-1.519, -2.89, 1.897], [-3.038, -2.847, 2.931], [-6.076, -2.847, 2.931], [-3.038, -0.036, 3.02], [-6.076, -0.036, 3.02], [-4.557, -5.802, 4.054], [-7.596, -5.802, 4.054], [-3.038, -2.982, 4.864], [-6.076, -2.982, 4.864], [-7.596, -4.192, 4.931], [-4.557, -4.192, 4.931], [-1.514, -1.58, 5.03], [-4.549, -1.582, 5.03], [-6.07, -2.758, 6.856], [-3.022, -2.758, 6.863], [-6.056, -0.136, 6.935], [-3.027, -0.141, 6.954], [-1.501, -1.343, 7.019], [-4.546, -1.352, 7.02], [-3.0, -4.349, 7.846], [-6.074, -4.342, 7.847], [-4.536, -4.321, 8.85], [-7.575, -4.324, 8.914], [-1.484, -1.472, 8.945], [-4.551, -1.454, 8.946], [-3.016, -1.437, 9.947], [-6.056, -1.442, 10.005], [-4.531, -4.338, 10.767], [-7.566, -4.336, 10.905], [-3.042, -5.63, 10.912], [-3.04, -3.005, 10.922], [-6.018, -5.676, 10.921], [-6.017, -3.049, 10.931], [-3.145, -2.716, 12.98], [-2.764, -0.19, 12.993], [-3.576, -5.249, 13.066], [-5.362, -3.49, 13.116], [-4.905, -1.048, 13.293], [-1.014, -1.866, 13.293], [-7.526, -4.352, 13.349], [-3.913, -3.873, 15.072], [-3.473, -1.38, 15.116], [-6.079, -4.696, 15.185], [-1.326, -0.53, 15.171], [-5.655, -2.214, 15.237], [-8.268, -5.531, 15.266], [-1.764, -3.021, 15.267], [-3.82, -0.042, 17.206], [-6.004, -0.876, 17.243], [-2.1, -1.681, 17.228], [-6.432, -3.357, 17.227], [-4.25, -2.542, 17.178], [-2.53, -4.19, 17.231], [-4.687, -5.013, 17.189], [-4.616, -1.191, 19.216], [-6.798, -2.017, 19.257], [-2.889, -2.855, 19.238], [-7.226, -4.508, 19.237], [-5.054, -3.678, 19.225], [-3.322, -5.339, 19.248], [-2.449, -0.353, 19.234], [-5.414, -2.334, 21.232], [-7.598, -3.167, 21.268], [-3.692, -4.004, 21.283], [-8.024, -5.66, 21.248], [-5.849, -4.827, 21.244], [-1.09, -0.668, 21.296], [-3.241, -1.527, 21.246]]}}], "notes_on_the_results": {"notes": ["the valence edge is the highest level on the k-mesh, without spin–orbit coupling, so the gap and the hole barrier may be a little over this method's converged values"]}, "run_times": ["structure search with the learned potential PET-MAD, 4 runs (129 to 190 atoms): 736 to 1,388 s each on 16 vCPUs (AMD EPYC).", "r²SCAN relaxation, 3 runs (129 to 190 atoms): 632 to 1,335 s each on 16 vCPUs (AMD EPYC, Intel Xeon).", "r²SCAN single point (190 atoms): 3,441 s on 60 vCPUs (AMD EPYC).", "r²SCAN single point, 2 runs (129 to 190 atoms): 537 to 666 s each on 60 vCPUs (AMD EPYC, Intel Xeon)."]}